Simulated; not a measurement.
{"formula": "Mg5Ga2", "space_group": "Ibam", "property": "optical response and colour of a metal", "method": {"name": "r²SCAN", "program": "dft", "known_error": "In our tests on 21 metals, its reflectance near 633 nm missed the measured one by 4 percentage points in the median, but by 19 to 28 in copper, TiN and AuAl₂, and in an earlier test by 38 in VN."}, "notes": ["The spectrum is that of independent particles, without local fields or spin–orbit coupling. The free electrons' damping isn't calculated, but taken as 0.1 eV. The transitions between bands are smeared by 0.1 eV, and their lifetimes, which would smooth peaks and dips, are left out.", "A reflectance is a flat surface's at normal incidence, and the colour is that of its mirror reflection in daylight. They and ε are means over polarisations. The film is free-standing and has that mean ε, and the sunlight is AM1.5G. The sphere is far smaller than the wavelength, and a value for a range is a mean over photon energy.", "The lowest plasmon is taken as the first energy at which ε₁ rises through zero with an ε₂ under 2, or under 5 if that zero is sharp. The strongest peak of energy loss can lie far higher. Over 8 eV ε₁ often grazes zero, so the plasmon can be many eV wide, and another zero could have counted. Its energy hasn't been tested against measurement."], "values": {"unscreened_plasma_energy_of_free_electrons_eV": 5.11, "least_unscreened_plasma_energy_over_polarisations_eV": 4.99, "polarisation_of_plasmon_and_onset": "none, as they are those of the mean ε", "lowest_plasmon_eV": 12.5, "interband_onset_eV": null, "reflectance_percent": {"450 nm": 78, "550 nm": 76, "633 nm": 76, "650 nm": 76}, "permittivity_at_633_nm": {"ε1": -26, "ε2": 41}, "interband_ε2": {"0.5 eV": 48, "0.75 eV": 25, "1 eV": 21, "1.25 eV": 34, "1.5 eV": 76, "2 eV": 38, "3 eV": 11, "5 eV": 1.9}, "plasmonic_quality_−ε1/ε2_at_633_nm": 0.65, "colour_CIELAB": {"L*": 90, "a*": 1, "b*": -1, "C*": 2}, "sunlight_absorbed_by_an_opaque_piece_percent": 28, "daylight_through_a_10_nm_film_percent": 11, "width_of_hyperbolic_range_eV": 0.0, "absorption_of_a_small_sphere_in_water_um2_per_um3": {"400 to 700 nm": 7.3, "700 to 1350 nm": 2.5}, "mean_interband_ε2_from_800_to_2500_nm": 37}, "structure": {"cell": {"a": 6.926, "b": 13.586, "c": 5.996}, "sites": [["Mg", "4a", 0, 0, 0.25], ["Mg", "8g", 0, 0.2324, 0.25], ["Mg", "8j", 0.1547, 0.416, 0], ["Ga", "8j", 0.2363, 0.6222, 0]], "relaxed_in": "r²SCAN", "starting_structure": "a measured one from the Crystallography Open Database"}, "ground_state": {"method": "r²SCAN", "program": "dft", "energy_above_hull_meV_per_atom": 0, "magnetic_order": "none"}, "notes_on_the_results": {"notes": ["The free electrons' plasma energy is 5.11 eV (5.0 along a, 5.3 along b and 5.1 along c). The mean ε₁ first rises through zero at 0.96 eV, but with an ε₂ of 24 that is too damped to count as a plasmon. The lowest zero that is sharp, or has little loss, is the plasmon at 12.50 eV.", "Up to 8 eV, the mean ε₂ of the transitions between bands has a local peak of 78 at 1.6 eV. It is already over 1 at 0.3 eV, the lowest energy that is looked at, so no onset is given. A clear window, in which it stays under 1 just above the plasmon, is looked for only where the plasmon lies under 5 eV.", "At 633 nm, depending on the polarisation, it reflects 78% along a, 74% along b and 77% along c, a contrast of 4 points.", "Between 0.5 and 5 eV, a small sphere of it in water absorbs with its most prominent peak at 0.94 eV, where its cross-section for each volume is 3.9 μm² per μm³ and ε is 2.8 + 19i for the polarisation that absorbs most. By 5 eV that cross-section has risen further, to 102. The sphere's plasmon needs ε₁ near −3.5 and a small ε₂.", "From 0.92 eV to 1.03 eV, ε₁ is negative for one polarisation and positive for another. But to count as hyperbolic it has to be larger in size than ε₂ in both, and no such range is 0.05 eV wide. Within that stretch it comes nearest at 0.96 eV, where ε is 5.0 + 25i along a, −8.2 + 30i along b and 4.7 + 18i along c."]}, "run_times": {"this_property": ["r²SCAN single point with independent-particle optics (14 atoms, 240 k-points, 81 empty bands): 32 min on 4 vCPUs (AMD EPYC)."]}}